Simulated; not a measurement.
{"step": "N–H → bare N + H in a nearby bond", "site": "a dangling bond on N, backed by two Si", "place": "0.3 Å into the amorphous SiO₂ from interface 2, strained Si₀.₇₅Ge₀.₂₅(110) under nitrided SiO₂", "stack": "nitrided SiO₂ on strained Si₀.₇₅Ge₀.₂₅(110)", "series": ["H that leaves one passivated site, to end in a nearby bond (at H131, a dangling bond on N, backed by two Si) in a stack of nitrided SiO₂ on strained Si₀.₇₅Ge₀.₂₅(110), by the charge", "X–H → bare X + H in a nearby bond (X is the site's own atom), at the dangling bond that H131 leaves in a stack of nitrided SiO₂ on Si(110), and in stacks of the same bonding, by the channel's share of Ge"], "model": "The clean cell has 235 atoms and is 10.9 × 11.5 Å in the plane. It repeats 19 Å of Si₀.₇₅Ge₀.₂₅ and 13 Å of amorphous SiO₂, with no vacuum. In the plane the Si₀.₇₅Ge₀.₂₅ has r²SCAN's lattice constant of Si (a = 5.444 Å). The alloy has its share of Ge in each plane, at random, but its atoms that bond to the film's anions are all Si, and so are those that bear H. Its band edges are those of a 16-atom cell, which in r²SCAN lay within 0.06 eV (about 10% of the gap) of the mean of six random 64-atom ones. The film is one small, fully bonded network of about 2.3 g/cm³, which stands in for the glass. It has five N atoms near interface 1 and three near interface 2, but its band edges and permittivity are taken as the pure oxide's. The channel's atoms with one, two and three bonds to O or N number 11, 0 and 0 at interface 1, and 10, 0 and 1 at interface 2. The cell has the bonds of a model of nitrided SiO₂ on Si(110). That is one of 48 networks that were annealed by switching bonds under a model of springs, with four H atoms on chosen sorts of site. The learned potential PET-MAD relaxed the lowest, and r²SCAN chose among eight for a low energy, a clean gap, a small field in the channel and a usual density. The cell was aged until 47 anneals and pushes with PET-MAD proposed nothing that r²SCAN put 0.01 eV lower. r²SCAN then relaxed its atoms and its period. A real interface has many local structures, and this is only one.", "method": "Plane-wave PAW DFT in our DFT code, with waves that fade out about a cutoff of 510 eV and end at 561, the one k-point (¼, ¼, ¼) and 0.01 eV of Gaussian smearing. A model of springs sketched routes for this step, with its possible partners and the sides from which they meet. A learned potential followed those, and proposed 3 routes. The meta-GGA r²SCAN took a single point at each one's top, and relaxed the ends of each, with all atoms free in a fixed lattice. It ran a climbing-image nudged elastic band of five inner images on 3 of them, and the one with about the lowest top is given, with a preference for the named bonds and for low ends. The screened hybrid HSE06 then relaxed that route's ends and band again. The values in the double range-separated hybrid HISS are single points on HSE06's structures. The values in the GGA RPBE are single points on r²SCAN's structures. The periodic images of each stage's fitted dipole are removed by this study's own model of layered dielectrics. Every functional's start, top and end were solved with a search for lower electronic states. This is one step at one site of one model, and another mechanism can be lower. The energies have no vibrations, tunnelling or temperature.", "known_errors": "Against 10 measured activation energies of H₂'s reaction with dangling bonds and of the H's loss, with zero-point terms, HSE06 was 0.35 eV off on average (16% of their size). That missed our marks, but beat predicting no change between like cases. The others' mean misses were: HISS 0.36 eV (17%), r²SCAN 0.39 eV (18%). At the Si and Ge of a channel, its barriers counted from H₂ in the gas were on average 0.33 eV too low (21%), and its energies to free an H atom 0.48 eV too high (18%). Some of the measured barriers count from H₂ dissolved in the oxide, which could move that first error by 0.1 eV (6%) either way. Those are all in Si, SiGe, SiC or SiO₂, and no other material's, passivant's or step's energy was checked. In 162 cases drawn at random, a wider search from another seed found a top over 0.1 eV lower in r²SCAN for 11, by up to 1.05 eV (65% of its barrier). In 124 cases, VASP's r²SCAN barrier on the same structures differed by 0.01 eV on average (0.9%).", "notes": ["In HSE06 N130 doesn't end bare, but bonded to Si1 too.", "In HSE06 and r²SCAN H236 ends on Si3 alone, and not midway in a bond."], "conventions": "The reaction energy is the end's less the start's. Each is this route's own local minimum, with the reactants or the products side by side, and their lowest form can lie well under it. Atoms keep their numbers in the clean stack, but for added ones and the site's own H, which follow those, and z runs across the layers. Each near atom is given in one periodic image, so a bond may cross the cell's edge. An IAO charge is an atom's charge in our DFT code's intrinsic atomic orbitals.", "bonds_in_HSE06": {"broken": ["Si1–Si3", "N130–H236"], "formed": ["Si1–N130", "Si3–H236"]}, "barrier_eV": {"HSE06": 3.19, "HISS": 3.43, "r²SCAN": 3.01, "RPBE": 2.91}, "reverse_barrier_eV": {"HSE06": 2.46, "HISS": 2.63, "r²SCAN": 2.29, "RPBE": 2.31}, "reaction_energy_eV": {"HSE06": 0.73, "HISS": 0.8, "r²SCAN": 0.72, "RPBE": 0.6}, "agreement_of_the_functionals": {"spread_of_the_barrier": "0.52 eV, or 16% of HSE06's barrier", "all_give_the_reaction_energy_one_sign": true}, "paths": {"HSE06": {"distance_along_it_angstrom": [0.0, 1.27, 2.8, 3.93, 5.52, 6.96, 8.59], "uncorrected_energy_eV": [0.0, 0.26, 1.43, 3.19, 2.17, 1.47, 0.73], "lengths_angstrom": {"Si1–Si3": [2.35, 2.34, 2.39, 2.66, 2.97, 2.57, 2.8], "Si1–N130": [3.15, 3.02, 2.89, 3.2, 3.3, 1.93, 1.77], "Si1–H236": [3.97, 3.21, 2.22, 1.66, 1.57, 1.78, 2.59], "Si3–H236": [2.36, 2.28, 2.02, 1.62, 1.64, 1.54, 1.5], "N130–H236": [1.01, 1.02, 1.02, 1.57, 2.63, 2.32, 2.54]}}, "r²SCAN": {"distance_along_it_angstrom": [0.0, 1.32, 2.99, 3.97, 5.52, 6.97, 8.63], "uncorrected_energy_eV": [0.0, 0.31, 1.74, 3.01, 2.01, 1.45, 0.72], "lengths_angstrom": {"Si1–Si3": [2.35, 2.34, 2.4, 2.63, 2.99, 2.57, 2.8], "Si1–N130": [3.15, 3.01, 2.91, 3.19, 3.33, 1.99, 1.78], "Si1–H236": [3.97, 3.14, 2.12, 1.66, 1.57, 1.73, 2.57], "Si3–H236": [2.36, 2.26, 1.97, 1.62, 1.64, 1.55, 1.5], "N130–H236": [1.02, 1.02, 1.02, 1.59, 2.62, 2.33, 2.53]}}}, "hydrogen's_vibrations_in_r²SCAN": {"moving_atoms_with_all_others_held": ["H236"], "harmonic_modes_per_cm": {"start": [503, 1179, 3330], "top": ["591i", 700, 1575], "end": [702, 869, 2025]}, "zero_point_energy_to_add_eV": {"barrier": {"H": -0.17, "D": -0.12}, "reverse_barrier": {"H": -0.082, "D": -0.058}, "reaction_energy": {"H": -0.088, "D": -0.062}}}, "rates": {"about": "Estimates as (kT/h) exp(−barrier/kT), with any zero-point term above, and with no entropy or tunnelling. They are for atoms that already lie as at that end, so the supply of a reactant isn't in them. A barrier under 0.15 eV has none, nor has a path with no top between its ends, or an end that is held or that lies over a dip. The isotope ratio is from the harmonic partition functions of the modes above. An error of 0.1 eV is a factor of 18 at 125 °C, and of 6 at 400 °C.", "forward at 125 °C": {"log10_per_second": {"HSE06": -25.3, "HISS": -28.3, "r²SCAN": -23.0, "RPBE": -21.8}, "spread_in_decades": 6.5, "rate_over_that_with_D_for_every_moving_H": 4.6}, "forward at 400 °C": {"log10_per_second": {"HSE06": -9.5, "HISS": -11.3, "r²SCAN": -8.1, "RPBE": -7.4}, "spread_in_decades": 3.9, "rate_over_that_with_D_for_every_moving_H": 2.6}, "reverse at 125 °C": {"log10_per_second": {"HSE06": -17.2, "HISS": -19.3, "r²SCAN": -15.0, "RPBE": -15.3}, "spread_in_decades": 4.3, "rate_over_that_with_D_for_every_moving_H": 2.1}, "reverse at 400 °C": {"log10_per_second": {"HSE06": -4.7, "HISS": -5.9, "r²SCAN": -3.4, "RPBE": -3.5}, "spread_in_decades": 2.5, "rate_over_that_with_D_for_every_moving_H": 1.7}}, "electrons_in_HSE06": {"gap of Si₀.₇₅Ge₀.₂₅, eV": 0.9, "start": {"iao_charges": {"H236": 0.33, "N130": -1.04, "Si1": 0.51, "Si3": 0.4}}, "top": {"iao_charges": {"H236": 0.11, "N130": -1.16, "Si1": 0.51, "Si3": 0.63}, "localised orbitals over the valence edge of Si₀.₇₅Ge₀.₂₅": [{"eV": -0.78, "spin": "both", "filling": 1.0, "largest_shares": {"N130": 0.09, "Si1": 0.05, "Si3": 0.04, "Si14": 0.03}}]}, "end": {"iao_charges": {"H236": -0.15, "N130": -1.08, "Si1": 0.92, "Si3": 0.52}}}, "ends_in_HSE06": {"start": [{"atom": "H236", "bonds_angstrom": {"N130": 1.015}}, {"atom": "N130", "bonds_angstrom": {"H236": 1.015, "Si160": 1.686, "Si3": 1.711}, "bond_angles_degrees": [110.2, 117.7, 132.0]}, {"atom": "Si1", "bonds_angstrom": {"O199": 1.639, "Si23": 2.3, "Si7": 2.339, "Si3": 2.346}, "bond_angles_degrees": [98.0, 107.1, 107.5, 108.3, 111.9, 123.1]}, {"atom": "Si3", "bonds_angstrom": {"N130": 1.711, "Si1": 2.346, "Si14": 2.356, "Si4": 2.36}, "bond_angles_degrees": [100.8, 104.8, 106.9, 112.1, 112.4, 119.3]}], "end": [{"atom": "H236", "bonds_angstrom": {"Si3": 1.502}}, {"atom": "N130", "bonds_angstrom": {"Si3": 1.723, "Si160": 1.734, "Si1": 1.772}, "bond_angles_degrees": [106.2, 118.1, 128.4]}, {"atom": "Si1", "bonds_angstrom": {"O199": 1.616, "N130": 1.772, "Si7": 2.274, "Si23": 2.372}, "bond_angles_degrees": [93.0, 104.2, 109.0, 110.2, 118.9, 121.2]}, {"atom": "Si3", "bonds_angstrom": {"H236": 1.502, "N130": 1.723, "Si4": 2.303, "Si14": 2.312}, "bond_angles_degrees": [90.4, 93.4, 103.6, 116.7, 117.8, 122.4]}]}, "near_atoms_in_HSE06_angstrom": {"start": {"H236": [0.92, -1.88, -1.65], "N130": [0.83, -1.13, -0.98], "Si3": [-0.15, -1.4, 0.4], "Si1": [-1.42, 0.57, 0.42], "Si160": [1.65, 0.24, -1.53], "Si7": [0.03, 2.35, 0.0], "N129": [0.87, 1.78, -1.45], "O199": [-2.29, 0.64, -0.97], "Si14": [1.3, -1.55, 2.25], "Si18": [1.28, 2.43, 2.06], "O224": [3.09, 0.47, -0.87], "O180": [1.86, -0.14, -3.08], "Si23": [-2.79, 0.46, 2.27], "Si4": [-1.25, -3.49, 0.32], "O171": [-0.51, 1.29, -3.67], "Si158": [-3.53, 0.97, -1.92], "Si31": [-1.35, 0.47, 4.12], "O170": [-2.34, -3.75, -0.9], "Ge29": [-0.02, -1.51, 4.21], "O232": [1.2, -3.37, -2.83], "Si16": [-4.07, -1.51, 2.04], "Si13": [-2.66, -3.42, 2.21], "O221": [-1.14, -2.73, -3.88], "O194": [3.21, -3.54, -1.17], "Si156": [3.07, -0.54, -4.06], "Si21": [-4.06, 2.41, 2.15], "Si146": [2.23, -4.41, -2.11], "Si149": [0.14, -3.69, -4.02], "Si25": [-1.4, -3.43, 4.18], "O187": [1.35, -5.34, -1.11], "O195": [2.93, -2.01, -4.67]}, "top, those over 0.1 Å from the start": {"H236": [0.0, 0.0, 0.0], "N130": [1.12, -0.92, -0.61], "Si3": [0.02, -1.56, 0.44], "Si160": [1.76, 0.3, -1.48], "Si14": [1.31, -1.58, 2.37], "O224": [3.25, 0.7, -1.0]}, "end, those over 0.1 Å from the start": {"H236": [-1.16, -1.17, 1.72], "N130": [-0.12, -0.34, -0.44], "Si3": [-0.15, -1.63, 0.71], "Si1": [-1.39, 0.8, 0.06], "Si160": [1.23, 0.28, -1.33], "Si7": [0.02, 2.58, -0.03], "N129": [0.91, 1.98, -1.44], "O199": [-2.49, 0.9, -1.11], "Si14": [1.51, -1.62, 2.32], "O224": [2.63, 0.04, -0.57], "O180": [1.49, -0.34, -2.81], "Si23": [-2.65, 0.43, 2.03], "Si4": [-1.25, -3.61, 0.31], "O171": [-0.62, 1.47, -3.6], "Si158": [-3.75, 1.11, -2.08], "Si31": [-1.32, 0.44, 4.0], "O221": [-1.2, -2.63, -3.85], "Si156": [2.77, -0.59, -3.8], "Si21": [-4.1, 2.31, 1.99], "Si149": [0.09, -3.59, -3.99], "O195": [2.85, -2.01, -4.54]}}, "other_routes_in_r²SCAN": ["Its top lies 0.04 eV over the given one's.", "Its top lies 0.04 eV over the given one's."], "run_times": ["r²SCAN relaxation in our DFT code (235 atoms): 61 s on 16 vCPUs (AMD EPYC).", "r²SCAN single point with a search for lower states in our DFT code, 4 runs (235 atoms): 123 to 415 s each on 16 vCPUs (AMD EPYC, AMD EPYC 9755, Intel Xeon).", "sketches of the reaction's routes from a model of springs: 4 s on 2 vCPUs (AMD EPYC).", "searches for saddles and their ends with a learned potential, and not DFT (235 atoms): 26 s on one shared H100.", "r²SCAN single point in our DFT code, 3 runs (235 atoms): 38 to 83 s each on 16 vCPUs (AMD EPYC 9755, AMD EPYC 9R45, Intel Xeon 6975P-C).", "r²SCAN relaxation of a reaction's end in our DFT code, 6 runs (235 atoms): 66 to 123 s each on 16 vCPUs (AMD EPYC, AMD EPYC 9755, Intel Xeon).", "r²SCAN elastic band in our DFT code, 3 runs (235 atoms): 698 to 1,461 s each on 16 vCPUs (AMD EPYC, Intel Xeon).", "HSE06 relaxation in our DFT code (235 atoms): 268 s on 16 vCPUs (AMD EPYC).", "HSE06 single point with a search for lower states in our DFT code (235 atoms): 37 s on one H200.", "HSE06 relaxation of a reaction's end in our DFT code, 2 runs (235 atoms): 346 to 358 s each on 16 vCPUs (Intel Xeon).", "HSE06 elastic band in our DFT code (235 atoms): 2,064 s on 32 vCPUs (AMD EPYC).", "HSE06 single point with a search for lower states in our DFT code, 3 runs (235 atoms): 34 to 35 s each on one H100.", "HISS single point with a search for lower states in our DFT code, 3 runs (235 atoms): 48 to 50 s each on one H100.", "HISS single point with a search for lower states in our DFT code (235 atoms): 57 s on one H200.", "RPBE single point with a search for lower states in our DFT code, 4 runs (235 atoms): 95 to 240 s each on 16 vCPUs (AMD EPYC, Intel Xeon, Intel Xeon 6975P-C).", "r²SCAN displacements of hydrogen in our DFT code, 3 runs (235 atoms): 213 to 505 s each on 16 vCPUs (AMD EPYC, Intel Xeon)."]}